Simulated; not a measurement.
{"formula": "Zn3In2O6", "space_group": "P1", "property": "band gap under pressure", "method": {"name": "r²SCAN, from cells of slightly less and more volume with the shape and atoms relaxed, at 0 K", "program": "dft", "known_error": "In our tests of r²SCAN on nine mostly stiff crystals without moments, the gap's dE/d ln V was on average 1.0 eV from the measured one and its dE/dP 7 meV per GPa, though a soft crystal's error per GPa can be many times that."}, "notes": ["The remaining notes are on the crystal's structure and ground state.", "The gap of an oxide of Zn, Cd, In or tetravalent Sn in r²SCAN is often half the real one."], "caution": "Some of these results are doubtful; see the notes after them.", "structure": {"cell": {"a": 5.815, "b": 6.728, "c": 14.292, "alpha": 83.14, "beta": 85.94, "gamma": 89.96}, "sites": [["Zn", "1a", 0, 0, 0], ["Zn", "1a", 0, 0.5074, 0.0097], ["Zn", "1a", 0.2405, 0.366, 0.5783], ["Zn", "1a", 0.2418, 0.8645, 0.5753], ["Zn", "1a", 0.2988, 0.4602, 0.1977], ["Zn", "1a", 0.3011, 0.9633, 0.193], ["Zn", "1a", 0.4368, 0.6508, 0.3995], ["Zn", "1a", 0.4968, 0.758, 0.0076], ["Zn", "1a", 0.7368, 0.6126, 0.5806], ["Zn", "1a", 0.7387, 0.1156, 0.5758], ["Zn", "1a", 0.8066, 0.2059, 0.191], ["Zn", "1a", 0.939, 0.4152, 0.403], ["In", "1a", 0.3698, 0.0584, 0.7871], ["In", "1a", 0.3663, 0.5636, 0.791], ["In", "1a", 0.4384, 0.1762, 0.3792], ["In", "1a", 0.4996, 0.2548, 0.0094], ["In", "1a", 0.797, 0.7023, 0.1963], ["In", "1a", 0.8677, 0.8093, 0.7921], ["In", "1a", 0.8731, 0.3114, 0.788], ["In", "1a", 0.9386, 0.9044, 0.3837], ["O", "1a", 0.0244, 0.0425, 0.8622], ["O", "1a", 0.022, 0.5398, 0.8671], ["O", "1a", 0.2131, 0.8288, 0.7144], ["O", "1a", 0.2191, 0.3304, 0.7166], ["O", "1a", 0.2601, 0.4367, 0.3605], ["O", "1a", 0.291, 0.9052, 0.3694], ["O", "1a", 0.3144, 0.9924, 0.0445], ["O", "1a", 0.3264, 0.5044, 0.041], ["O", "1a", 0.4113, 0.1281, 0.5343], ["O", "1a", 0.415, 0.6226, 0.5405], ["O", "1a", 0.4499, 0.7112, 0.1987], ["O", "1a", 0.4694, 0.205, 0.2143], ["O", "1a", 0.5206, 0.7943, 0.866], ["O", "1a", 0.5248, 0.29, 0.8626], ["O", "1a", 0.714, 0.5799, 0.7184], ["O", "1a", 0.7157, 0.0783, 0.7147], ["O", "1a", 0.7637, 0.6506, 0.3582], ["O", "1a", 0.7893, 0.181, 0.37], ["O", "1a", 0.8251, 0.751, 0.0414], ["O", "1a", 0.8387, 0.2378, 0.0424], ["O", "1a", 0.9129, 0.3756, 0.5431], ["O", "1a", 0.9108, 0.8715, 0.5357], ["O", "1a", 0.9681, 0.9569, 0.2243], ["O", "1a", 0.9742, 0.446, 0.1916]], "relaxed_in": "r²SCAN", "starting_structure": "a calculated one from the Materials Project"}, "values": {"gap_slope_with_pressure_meV_per_GPa": null, "gap_slope_with_log_volume_eV": null, "least_direct_gap_slope_with_log_volume_eV": null, "hydrostatic_bulk_modulus_GPa": 144}, "ground_state": {"method": "r²SCAN", "program": "dft", "energy_above_hull_meV_per_atom": 42, "band_gap_eV": 1.22, "magnetic_order": "none"}, "notes_on_the_results": {"notes": ["With 2% less and more volume (steps of 0.02 in ln V), and the shape and atoms relaxed, the pressure changes by +3.01 and −2.76 GPa, which is a bulk modulus of 144 GPa. Each 1% of volume changes a by 0.23%, b by 0.23% and c by 0.53%, and the angles too.", "The r²SCAN gap changes by +41 meV when squeezed and by −29 meV when stretched. Those make no single slope. The squeezed side alone gives a dE/d ln V of −2.03 eV and the stretched side −1.45, and neither counts as a result.", "The least direct gap changes by +40 meV when squeezed and by −30 meV when stretched. Those make no single slope. The squeezed side alone gives a dE/d ln V of −2.00 eV and the stretched side −1.48, and neither counts as a result."]}, "run_times": {"this_property": ["r²SCAN relaxation in a fixed cell, 9 runs (44 atoms, 80 k-points): from 3.1 min (5 steps) to 5.1 min (6 steps) on 16 vCPUs (Intel Xeon), summing to 37 min.", "r²SCAN single point with band energies, 3 runs (44 atoms, 24 k-points, bands at 40 k-points): 35 to 54 s each on 16 vCPUs (Intel Xeon), summing to 2.2 min.", "Together these used 11 vCPU-hours."]}}